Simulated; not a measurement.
{"formula": "Cr2ZrO8", "space_group": "P-3m1", "property": "dielectric response", "method": {"name": "r²SCAN perturbation theory for the field, and r²SCAN+rVV10 finite displacements for the vibrations, at 0 K", "program": "dft", "known_error": "In our tests against measurements, in r²SCAN, electronic permittivities under 5, in transition metals' compounds, were typically 10% off (4 crystals), and static ones under 20 were 4% off (85, mostly measured at room temperature)."}, "notes": ["The indices and the reflectance, at normal incidence, hold well below the gap and above the vibrations, and the polarisability is by Clausius and Mossotti's relation. A single permittivity is a mean over directions, and the single index and the reflectance follow from the mean electronic permittivity. The principal indices are listed lowest first, and the birefringence is their spread.", "Tensors have x along a and y in the plane of a and b, and a Born tensor is that of the atom at its site's listed position, with a row for each direction of the field. An element's sites are numbered in the structure's order.", "The listed frequencies are harmonic, at Γ and transverse, with each degenerate set given once, and a negative one is imaginary. Stability away from Γ wasn't calculated.", "The remaining notes are on the crystal's structure and ground state.", "The gap in r²SCAN+rVV10 is typically 20 to 30% too narrow, by our tests."], "caution": "Some of these results are doubtful; see the notes after them.", "structure": {"cell": {"a": 5.708, "c": 5.334}, "sites": [["Cr", "2d", "1/3", "2/3", 0.3172], ["Zr", "1a", 0, 0, 0], ["O", "2d", "1/3", "2/3", 0.6112], ["O", "6i", 0.1739, 0.8261, 0.2183]], "relaxed_in": "r²SCAN+rVV10", "starting_structure": "a guess, made by putting other elements into another crystal's structure, and relaxing or resizing it with learned potentials"}, "values": {"static_permittivity": 17.1, "electronic_permittivity": 4.51, "ionic_permittivity": 12.6, "refractive_index": 2.12, "principal_refractive_indices": [1.939, 2.211, 2.211], "birefringence": 0.271, "reflectance_below_the_gap": 0.129, "electronic_polarisability_Å3_per_formula_unit": 19.4, "static_permittivity_tensor": [[22.3, 0, 0], [0, 22.3, 0], [0, 0, 6.68]], "electronic_permittivity_tensor": [[4.89, 0, 0], [0, 4.89, 0], [0, 0, 3.76]], "born_charges_e": [{"site": "Cr", "mean": 4.11, "tensor": [[4.64, 0, 0], [0, 4.64, 0], [0, 0, 3.06]]}, {"site": "Zr", "mean": 7.85, "tensor": [[8.85, 0, 0], [0, 8.85, 0], [0, 0, 5.86]]}, {"site": "O1", "mean": -0.92, "tensor": [[-0.37, 0, 0], [0, -0.37, 0], [0, 0, -2.01]]}, {"site": "O2", "mean": -2.37, "tensor": [[-3.93, 1.78, -1.74], [1.78, -1.87, 1.0], [-1.16, 0.67, -1.32]]}], "infrared_active_frequencies_cm-1": [145, 209, 264, 325, 355, 409, 809, 921, 1057], "permittivity_that_each_adds": [3.02, 6.3, 0.6, 0.03, 0.13, 0.52, 1.74, 0.19, 0.06], "other_optical_frequencies_cm-1": [-3, 107, 161, 202, 208, 348, 381, 426, 809, 1006, 1053], "highest_polar_longitudinal_frequency_cm-1": 1096}, "ground_state": {"method": "r²SCAN+rVV10", "program": "dft", "energy_above_hull_meV_per_atom": 0, "magnetic_order": "none"}, "notes_on_the_results": {"notes": ["Of the 12.6 that the ions add to the mean permittivity, 6.30 comes from the vibration at 209 cm⁻¹ (kinetic energy 54% Zr and 45% O), 3.02 from that at 145 cm⁻¹ (85% O and 13% Zr) and 1.74 from that at 809 cm⁻¹ (62% O and 37% Cr).", "The lowest optical vibration's kinetic energy is 92% O, and the highest one's 76% O and 24% Cr.", "The lowest frequency is too near zero to tell whether the crystal would distort, since for such a vibration a real one under 31 cm⁻¹ can't be told from an imaginary one.", "By site, the lowest vibration's kinetic energy is 80% O2 and 12% O1.", "The structure's symmetry forbids piezoelectricity."]}, "run_times": {"this_property": ["r²SCAN+rVV10 finite-difference Γ-point phonons with their ground state (11 atoms, 5×5×5 k-mesh): 33 s on 16 vCPUs (AMD EPYC).", "r²SCAN DFPT permittivity and Born charges with their ground state (11 atoms, 5×5×5 k-mesh, further k-points of its own for the field's response): 10 s on 16 vCPUs (AMD EPYC).", "Together these used 11 vCPU-minutes."]}}